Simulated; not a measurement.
{"formula": "C6H12F6O8S4Sr", "space_group": "C2/c", "property": "spin–orbit splittings at the band edges", "method": {"name": "r²SCAN with spin–orbit coupling", "program": "dft", "known_error": "In our tests on 11 semiconductors with no atom heavier than tellurium, r²SCAN's split-off energies were typically 5% under the measured ones (in Carrier and Wei, arXiv:cond-mat/0403409), while its gaps are usually too narrow, and its spin splittings have had only one test against measurement (Sakano et al., arXiv:1205.3005)."}, "notes": ["The bands, and so the gap, were made self-consistent with spin–orbit coupling, with no atom moved.", "The crystal has an inversion, which with time reversal keeps every level twofold, so no band's spins are split.", "Coordinates of k are in the reciprocal axes of the conventional cell.", "The remaining notes are on the crystal's structure and ground state.", "The gap in r²SCAN+rVV10 is typically 20 to 30% too narrow, by our tests."], "caution": "The crystal's structure or ground state is in some doubt; see the notes after the results.", "values": {"r²SCAN_gap_without_the_coupling_eV": 5.78, "r²SCAN_gap_with_the_coupling_eV": 5.78, "valence_top_at": "zone-boundary point k = (1, 0, 0)", "conduction_bottom_at": "zone-boundary point k = (1, 0, 0)", "valence_spin_splitting_meV": 0, "valence_spin_splitting_coefficient_α_eV_Å": 0, "conduction_spin_splitting_meV": 0, "conduction_spin_splitting_coefficient_α_eV_Å": 0}, "structure": {"cell": {"a": 19.168, "b": 11.027, "c": 8.392, "beta": 112.03}, "sites": [["Sr", "4e", 0, 0.0114, 0.25], ["H", "8f", 0.092, 0.3111, 0.6635], ["H", "8f", 0.1077, 0.2889, 0.4676], ["H", "8f", 0.1816, 0.1163, 0.4138], ["H", "8f", 0.1843, 0.3338, 0.6628], ["H", "8f", 0.2243, 0.0026, 0.0664], ["H", "8f", 0.2379, 0.3521, 0.3957], ["C", "8f", 0.1036, 0.388, 0.0491], ["C", "8f", 0.1321, 0.2825, 0.6075], ["C", "8f", 0.2111, 0.0937, 0.549], ["O", "8f", 0.063, 0.1999, 0.1807], ["O", "8f", 0.073, 0.1781, 0.8995], ["O", "8f", 0.0795, 0.059, 0.5741], ["O", "8f", 0.187, 0.1956, 0.1605], ["S", "8f", 0.1075, 0.2213, 0.0756], ["S", "8f", 0.1534, 0.1274, 0.6678], ["F", "8f", 0.0385, 0.4229, 0.9293], ["F", "8f", 0.1113, 0.4422, 0.1975], ["F", "8f", 0.1595, 0.4259, 1.0025]], "relaxed_in": "r²SCAN+rVV10", "starting_structure": "a measured one from the Crystallography Open Database"}, "ground_state": {"method": "r²SCAN+rVV10", "program": "dft", "energy_above_hull_meV_per_atom": 265, "magnetic_order": "none"}, "notes_on_the_results": {"notes": ["Without the coupling, neither edge is a threefold level that lies clear of the other bands, so no split-off energy is given.", "The remaining notes are on the crystal's structure and ground state.", "The crystal's relaxation moved far from the starting structure.", "Its volume ends 8% smaller than in the measured structure from which it began. The calculation leaves out thermal and zero-point expansion."]}, "run_times": {"this_property": ["r²SCAN single point, 2 runs (74 atoms): 8 s (12 k-points) and 19 s (60 k-points) on 16 vCPUs (AMD EPYC).", "r²SCAN single point with band energies, 2 runs (74 atoms, 12 k-points): 11 s (bands at 5 k-points) and 39 s (bands at 50 k-points) on 16 vCPUs (AMD EPYC).", "r²SCAN+SOC single point with band energies (74 atoms, 12 k-points, with a search for the band edges over many further k-points): 42 s on 16 vCPUs (AMD EPYC).", "Together these used 32 vCPU-minutes."]}}